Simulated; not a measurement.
{"formula": "Co2FeF8", "space_group": "Fmm2", "property": "phonon spectrum", "method": {"name": "harmonic phonons by finite displacements in r²SCAN+U", "program": "Our DFT code for the forces and phonopy 4.13 for the interpolation, with our own scripts for the force constants and sums", "known_error": "In our tests of r²SCAN, 11 of 136 crystals with a measured structure had an imaginary mode, and in 7 crystals whose lowest mode was at 20i to 73i cm⁻¹, VASP's lay within 9 cm⁻¹ of it."}, "notes": ["The force constants are from frozen waves at 6 distinct wavevectors, on a superlattice that is at least 9 Å across.", "Its magnetic state has less symmetry than its space group, as has any distortion that comes with it, which can split modes, and where it makes two kinds of one named point, the softer is listed.", "The LO–TO splitting is from Born charges and ε∞ found by perturbation theory in our DFT code with PBEsol+U, on the crystal as relaxed in PBEsol+U, with a U of 3.32 eV on Co and 3.5 eV on Fe, so the longitudinal modes and the highest frequency are less sure than the rest.", "The optical frequencies at Γ are without the shift of the longitudinal modes.", "The zone's boundary is listed only where a wave doubles the cell.", "The dispersion's lines are in the reciprocal axes of the conventional cell, and run from Γ up to the wave that doubles the primitive cell. A point with * is interpolated, which is least sure for the lowest branches, and can make a real mode imaginary. At ζ = 0 the longitudinal modes have their shift for that direction. On a superlattice under 10 Å across, a low mode with * can be off by half or more, as one was in our test of HfVGe. The moments make some equivalent directions unlike. Each line is only one of those, and its indices don't say which.", "A negative frequency is an imaginary one.", "Wavevectors q are in the reciprocal axes of the conventional cell.", "The remaining notes are on the crystal's structure and ground state.", "In our tests on five chlorides and bromides, the gap in r²SCAN with a U was up to 1.5 eV too narrow. We have tested no fluoride, whose gap may be several eV too narrow.", "r²SCAN+U can choose the wrong magnetic order, or give one to a crystal that really has none.", "With a U, an order of the d orbitals can distort a crystal far more than it really does."], "caution": "Some of these results are doubtful; see the notes after them.", "structure": {"cell": {"a": 6.49, "b": 6.65, "c": 11.134}, "sites": [["Co", "4a", 0, 0, 0], ["Co", "4a", 0, 0, 0.3407], ["Fe", "4a", 0, 0, 0.6459], ["F", "8c", 0, 0.2098, 0.1235], ["F", "8c", 0, 0.2122, 0.8904], ["F", "8d", 0.1998, 0, 0.5039], ["F", "8d", 0.2332, 0, 0.7466]], "relaxed_in": "r²SCAN+U (U = 2.3 eV on Co and 2.5 eV on Fe)", "starting_structure": "a calculated one from the Open Quantum Materials Database"}, "values": {"has_imaginary_modes": true, "most_imaginary_frequency_cm-1": -53, "most_imaginary_at": "q = (1, 0, 0)", "highest_frequency_cm-1": 616, "optical_frequencies_at_gamma_cm-1": [98, 117, 123, 123, 171, 176, 200, 208, 214, 218, 231, 256, 269, 270, 275, 297, 300, 304, 315, 317, 332, 362, 371, 421, 425, 451, 484, 493, 564, 572], "highest_longitudinal_frequency_at_gamma_cm-1": 616, "frequencies_at_zone_boundary_cm-1": {"q = (1, 0, 0)": [-53, 103, 111, 130, 134, 149, 163, 171, 175, 189, 193, 206, 208, 214, 223, 236, 237, 266, 289, 333, 335, 336, 338, 339, 360, 379, 422, 468, 485, 497, 509, 546, 579], "q = (0, 0, 1)": [39, 46, 91, 120, 121, 122, 167, 172, 175, 200, 203, 204, 224, 229, 230, 243, 256, 280, 293, 312, 315, 318, 325, 335, 357, 383, 419, 425, 489, 501, 563, 567, 586], "q = (1/2, 1/2, 1/2)": [77, 91, 114, 118, 126, 136, 159, 164, 173, 192, 208, 214, 220, 231, 236, 251, 258, 263, 280, 300, 310, 312, 321, 356, 362, 401, 417, 461, 472, 486, 540, 578, 603], "q = (0, 1, 0)": [82, 89, 106, 137, 141, 147, 162, 162, 170, 194, 198, 207, 212, 213, 222, 235, 237, 272, 302, 306, 309, 325, 334, 341, 365, 400, 422, 461, 495, 497, 497, 554, 576]}, "dispersion_cm-1": {"(ζ, 0, 0)": {"ζ = 0": [0, 0, 0, 98, 117, 123, 123, 171, 192, 206, 214, 218, 231, 231, 256, 269, 269, 275, 297, 303, 304, 315, 317, 332, 362, 371, 421, 448, 451, 484, 564, 572, 608], "ζ = 1/2*": [61, 90, 93, 106, 127, 145, 158, 160, 170, 193, 200, 219, 223, 229, 234, 253, 263, 282, 296, 304, 322, 328, 331, 343, 357, 380, 401, 461, 480, 488, 549, 561, 601], "ζ = 1": [-53, 103, 111, 130, 134, 149, 163, 171, 175, 189, 193, 206, 208, 214, 223, 236, 237, 266, 289, 333, 335, 336, 338, 339, 360, 379, 422, 468, 485, 497, 509, 546, 579]}, "(0, ζ, 0)": {"ζ = 0": [0, 0, 0, 98, 117, 123, 142, 176, 184, 200, 208, 214, 231, 246, 256, 269, 270, 278, 297, 300, 304, 317, 318, 332, 362, 374, 421, 425, 451, 493, 564, 572, 616], "ζ = 1/2*": [55, 64, 86, 122, 127, 132, 151, 169, 182, 191, 205, 210, 211, 231, 242, 256, 262, 263, 272, 289, 313, 315, 328, 349, 368, 388, 423, 446, 463, 495, 549, 564, 597], "ζ = 1": [82, 89, 106, 137, 141, 147, 162, 162, 170, 194, 198, 207, 212, 213, 222, 235, 237, 272, 302, 306, 309, 325, 334, 341, 365, 400, 422, 461, 495, 497, 497, 554, 576]}, "(0, 0, ζ)": {"ζ = 0": [0, 0, 0, 117, 123, 123, 171, 173, 176, 200, 208, 218, 224, 234, 256, 269, 269, 275, 297, 300, 304, 315, 318, 332, 367, 371, 423, 425, 484, 493, 554, 564, 580], "ζ = 1/2*": [18, 57, 73, 78, 119, 152, 168, 177, 178, 179, 213, 214, 221, 238, 239, 253, 261, 281, 288, 310, 311, 318, 321, 333, 363, 378, 421, 425, 487, 497, 558, 566, 583], "ζ = 1": [39, 46, 91, 120, 121, 122, 167, 172, 175, 200, 203, 204, 224, 229, 230, 243, 256, 280, 293, 312, 315, 318, 325, 335, 357, 383, 419, 425, 489, 501, 563, 567, 586]}}, "density_of_states": {"bin_width_cm-1": 40, "percent_of_modes": [0, 4, 7, 11, 10, 13, 12, 9, 9, 5, 3, 5, 4, 3, 5, 1], "percent_imaginary": 0.1}, "mean_frequency_cm-1": null, "zero_point_energy_meV_per_atom": null, "vibrational_entropy_J_per_K_mol_atoms": null, "isochoric_heat_capacity_J_per_K_mol_atoms": null}, "ground_state": {"method": "r²SCAN+U", "program": "our DFT code", "energy_above_hull_meV_per_atom": 62, "magnetic_order": "antiferromagnetic"}, "notes_on_the_results": {"notes": ["There are imaginary modes at 1 of the 6 wavevectors that were calculated. The lowest calculated mode is 53i cm⁻¹ at the zone-boundary point q = (1, 0, 0). It has 73% of its kinetic energy on F and 27% on Co. F moves furthest. So the crystal would distort at 0 K, unless zero-point motion prevents it. Heat can make such a structure stable, which harmonic phonons can't show.", "The sums over the modes don't count as values, since they need every mode to be real. With every imaginary mode taken as a real one of the same size, the sums over the zone give a mean frequency of 284 cm⁻¹, a zero-point energy of 52.9 meV per atom, and at 298 K an entropy of 22.8 and a heat capacity of 20.9 J/(K·mol of atoms).", "The forces are those of its calculated antiferromagnetic order at 0 K.", "Its d or f orbitals are ordered, and how its modes split depends on which of their states the search found.", "The remaining notes are on the crystal's structure and ground state.", "The crystal's relaxation began in space group I-4 with 11 atoms in the primitive cell, and didn't keep that symmetry."]}, "run_times": {"this_property": ["Our DFT code, r²SCAN+U single point, 167 runs (spin-polarised): from 23 s (22 atoms, 128 k-points) to 4.0 min (44 atoms, 64 k-points) on 16 vCPUs, summing to 5.0 h.", "Our DFT code, PBEsol+U single point, 4 runs (22 atoms, spin-polarised): from 11 s (24 k-points, light settings) to 28 s (36 k-points) on 4 vCPUs (Intel Xeon), summing to 73 s.", "Our DFT code, PBEsol+U single point (22 atoms, 192 k-points, spin-polarised): 43 s on 16 vCPUs (Intel Xeon).", "Our DFT code, PBEsol+U search for the lowest filling of the orbitals, 2 runs (22 atoms, 16 k-points, spin-polarised, light settings): 23 s to 5.3 min each on 4 vCPUs (Intel Xeon).", "Our DFT code, PBEsol+U relaxation, 2 runs (22 atoms, spin-polarised): 28 s (180 k-points, 2 steps) and 33 s (96 k-points, 10 steps) on 16 vCPUs.", "Our DFT code, PBEsol+U single point with band energies, 2 runs (22 atoms, 180 k-points, spin-polarised): 52 s (bands at 32 k-points) and 55 s (bands at 169 k-points) on 16 vCPUs (Intel Xeon).", "Our DFT code, PBEsol+U DFPT permittivity and Born charges with their ground state (22 atoms, 100 k-points, 400-point k-mesh for the field's response in a reduced basis, spin-polarised): 5.3 min on 32 vCPUs (Intel Xeon).", "phonopy, phonon spectrum and thermal properties from given force constants (11 atoms): 21 s on 4 vCPUs (Intel Xeon).", "phonopy, phonon density of states from given force constants (11 atoms): 4 s on 4 vCPUs (AMD EPYC).", "phonopy, phonon dispersion from given force constants (11 atoms): 2 s on 4 vCPUs (AMD EPYC).", "Together these used 84 vCPU-hours."]}}